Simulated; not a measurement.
{"series": "HfO2 with n Si on cation sites, in a cell of 32 formula units, as a (001) film at -2% strain", "what_changes": "the number n", "about": "These values are gathered from the members' own records, and the series may have further members that aren't given here. A pair of members is compared in the methods that have both. The methods disagree on it if two put it in opposite orders, each by more than any stated margin, and it's otherwise too close to tell if one is within that margin. Signs are counted likewise. A percentage is null where the mean size is within the margin. Agreement between methods doesn't show that they're right.", "quantities": [{"quantity": "the monoclinic (P2₁/c) phase's energy over that of the polar phase in the film's named orientation, in meV per formula unit", "methods_and_checks": ["DFT, from structures that the learned potential PET-MAD proposed. Each semilocal functional has its own relaxations, and any other method is a single point on those of r²SCAN+rVV10. A film is a bulk cell, strained from its own composition's stress-free polar phase. This phase takes its lowest orientation on that plane in r²SCAN+rVV10, while the polar one that it's set against isn't turned. The other methods mostly keep that orientation, which needn't be their lowest. The nearest checks against measurements follow, for r²SCAN+rVV10. The tetragonal phase's energy over the monoclinic's at 0 K, against the heats of that change in hot HfO2 and ZrO2: 28% too high on 2 values (mark 30%); the change is 98% off. This missed our marks. Whether the dopants with which one lab found a high remanent polarisation (Y, La, Sr, Ba, Nd, Sm and Er) favour polar over monoclinic HfO2, at 6.25%, more than those with a low one (Al, Ga, In, Mg, Co and Ni): 42 of 42 pairs go the right way. This met our marks. The order within either group wasn't tested. Which way HfO2's phases move with more Y, Sr, Ba, Mg or Ce, against experiment: 5 of 6 go the right way. This met our marks. The wrong one is Mg's."], "members": [{"member": "n = 0 (Hf32O64)", "r²SCAN+rVV10": -36.4, "r²SCAN": -52.6, "PBEsol": -51.6, "LDA": -40.5, "HSE06": -56.7, "RPA@r²SCAN": -33.0}, {"member": "n = 2 (Hf30Si2O64)", "r²SCAN+rVV10": -32.6, "r²SCAN": -43.4, "PBEsol": -50.8, "LDA": -45.4, "HSE06": -53.8}], "agreement": {"margin": 2.0, "all methods": {"on_each_member's_sign": {"agree": 2, "disagree": 0}, "on_each_pair's_order": {"agree": 0, "disagree": 1}}, "r²SCAN against r²SCAN+rVV10": {"on_each_member's_sign": {"agree": 2, "disagree": 0}, "on_each_pair's_order": {"agree": 1, "disagree": 0}, "mean_difference": -13.5, "mean_absolute_difference_as_percent_of_the_mean_size": 39.1, "mean_absolute_difference_in_changes_between_members_as_percent_of_their_mean_size": 142.1}, "PBEsol against r²SCAN+rVV10": {"on_each_member's_sign": {"agree": 2, "disagree": 0}, "on_each_pair's_order": {"agree": 0, "disagree": 0, "too_close_to_tell": 1}, "mean_difference": -16.7, "mean_absolute_difference_as_percent_of_the_mean_size": 48.4, "mean_absolute_difference_in_changes_between_members_as_percent_of_their_mean_size": 78.9}, "LDA against r²SCAN+rVV10": {"on_each_member's_sign": {"agree": 2, "disagree": 0}, "on_each_pair's_order": {"agree": 0, "disagree": 1}, "mean_difference": -8.45, "mean_absolute_difference_as_percent_of_the_mean_size": 24.5, "mean_absolute_difference_in_changes_between_members_as_percent_of_their_mean_size": 228.9}, "HSE06 against r²SCAN+rVV10": {"on_each_member's_sign": {"agree": 2, "disagree": 0}, "on_each_pair's_order": {"agree": 1, "disagree": 0}, "mean_difference": -20.8, "mean_absolute_difference_as_percent_of_the_mean_size": 60.1, "mean_absolute_difference_in_changes_between_members_as_percent_of_their_mean_size": 23.7}}}, {"quantity": "the tetragonal (P4₂/nmc) phase's energy over that of the polar phase in the film's named orientation, in meV per formula unit", "methods_and_checks": ["DFT, from structures that the learned potential PET-MAD proposed. Each semilocal functional has its own relaxations, and any other method is a single point on those of r²SCAN+rVV10. A film is a bulk cell, strained from its own composition's stress-free polar phase. This phase takes its lowest orientation on that plane in r²SCAN+rVV10, while the polar one that it's set against isn't turned. The other methods mostly keep that orientation, which needn't be their lowest. The nearest checks against measurements follow, for r²SCAN+rVV10. The tetragonal phase's energy over the monoclinic's at 0 K, against the heats of that change in hot HfO2 and ZrO2: 28% too high on 2 values (mark 30%); the change is 98% off. This missed our marks. Whether the dopants with which one lab found a high remanent polarisation (Y, La, Sr, Ba, Nd, Sm and Er) favour polar over monoclinic HfO2, at 6.25%, more than those with a low one (Al, Ga, In, Mg, Co and Ni): 42 of 42 pairs go the right way. This met our marks. The order within either group wasn't tested. Which way HfO2's phases move with more Y, Sr, Ba, Mg or Ce, against experiment: 5 of 6 go the right way. This met our marks. The wrong one is Mg's."], "members": [{"member": "n = 0 (Hf32O64)", "r²SCAN+rVV10": 74.9, "r²SCAN": 77.1, "PBEsol": 68.4, "LDA": 60.4, "HSE06": 61.9, "RPA@r²SCAN": 68.8}, {"member": "n = 2 (Hf30Si2O64)", "note": "Its own record lists a doubt. The cell that is listed as tetragonal is so only on average. It has distorted with the cell's own period, and only 33% of the Hf and Zr that could have eight bonds keep them. An undistorted tetragonal phase would lie higher.", "r²SCAN+rVV10": -27.4, "r²SCAN": -26.7, "PBEsol": -25.3, "LDA": -28.2, "HSE06": -42.0}], "agreement": {"margin": 2.0, "all methods": {"on_each_member's_sign": {"agree": 2, "disagree": 0}, "on_each_pair's_order": {"agree": 1, "disagree": 0}}, "r²SCAN against r²SCAN+rVV10": {"on_each_member's_sign": {"agree": 2, "disagree": 0}, "on_each_pair's_order": {"agree": 1, "disagree": 0}, "mean_difference": 1.45, "mean_absolute_difference_as_percent_of_the_mean_size": 2.8, "mean_absolute_difference_in_changes_between_members_as_percent_of_their_mean_size": 1.5}, "PBEsol against r²SCAN+rVV10": {"on_each_member's_sign": {"agree": 2, "disagree": 0}, "on_each_pair's_order": {"agree": 1, "disagree": 0}, "mean_difference": -2.2, "mean_absolute_difference_as_percent_of_the_mean_size": 8.4, "mean_absolute_difference_in_changes_between_members_as_percent_of_their_mean_size": 8.4}, "LDA against r²SCAN+rVV10": {"on_each_member's_sign": {"agree": 2, "disagree": 0}, "on_each_pair's_order": {"agree": 1, "disagree": 0}, "mean_difference": -7.65, "mean_absolute_difference_as_percent_of_the_mean_size": 15.0, "mean_absolute_difference_in_changes_between_members_as_percent_of_their_mean_size": 13.4}, "HSE06 against r²SCAN+rVV10": {"on_each_member's_sign": {"agree": 2, "disagree": 0}, "on_each_pair's_order": {"agree": 1, "disagree": 0}, "mean_difference": -13.8, "mean_absolute_difference_as_percent_of_the_mean_size": 27.0, "mean_absolute_difference_in_changes_between_members_as_percent_of_their_mean_size": 1.6}}}, {"quantity": "the best-oriented polar phase's energy over that of the polar phase in the film's named orientation, in meV per formula unit", "methods_and_checks": ["DFT, from structures that the learned potential PET-MAD proposed. Each semilocal functional has its own relaxations, and any other method is a single point on those of r²SCAN+rVV10. A film is a bulk cell, strained from its own composition's stress-free polar phase. This phase takes its lowest orientation on that plane in r²SCAN+rVV10, while the polar one that it's set against isn't turned. The other methods mostly keep that orientation, which needn't be their lowest. The nearest checks against measurements follow, for r²SCAN+rVV10. The tetragonal phase's energy over the monoclinic's at 0 K, against the heats of that change in hot HfO2 and ZrO2: 28% too high on 2 values (mark 30%); the change is 98% off. This missed our marks. Whether the dopants with which one lab found a high remanent polarisation (Y, La, Sr, Ba, Nd, Sm and Er) favour polar over monoclinic HfO2, at 6.25%, more than those with a low one (Al, Ga, In, Mg, Co and Ni): 42 of 42 pairs go the right way. This met our marks. The order within either group wasn't tested. Which way HfO2's phases move with more Y, Sr, Ba, Mg or Ce, against experiment: 5 of 6 go the right way. This met our marks. The wrong one is Mg's."], "members": [{"member": "n = 0 (Hf32O64)", "r²SCAN+rVV10": -24.0, "r²SCAN": -22.9, "PBEsol": -22.9, "LDA": -24.3, "HSE06": -34.7, "RPA@r²SCAN": -24.8}, {"member": "n = 2 (Hf30Si2O64)", "r²SCAN+rVV10": 0.0, "r²SCAN": 0.0, "PBEsol": 0.0, "LDA": 0.0, "HSE06": 0.0}], "agreement": {"margin": 2.0, "all methods": {"on_each_member's_sign": {"agree": 1, "disagree": 0, "too_close_to_tell": 1}, "on_each_pair's_order": {"agree": 1, "disagree": 0}}, "r²SCAN against r²SCAN+rVV10": {"on_each_member's_sign": {"agree": 1, "disagree": 0, "too_close_to_tell": 1}, "on_each_pair's_order": {"agree": 1, "disagree": 0}, "mean_difference": 0.55, "mean_absolute_difference_as_percent_of_the_mean_size": 4.6, "mean_absolute_difference_in_changes_between_members_as_percent_of_their_mean_size": 4.6}, "PBEsol against r²SCAN+rVV10": {"on_each_member's_sign": {"agree": 1, "disagree": 0, "too_close_to_tell": 1}, "on_each_pair's_order": {"agree": 1, "disagree": 0}, "mean_difference": 0.55, "mean_absolute_difference_as_percent_of_the_mean_size": 4.6, "mean_absolute_difference_in_changes_between_members_as_percent_of_their_mean_size": 4.6}, "LDA against r²SCAN+rVV10": {"on_each_member's_sign": {"agree": 1, "disagree": 0, "too_close_to_tell": 1}, "on_each_pair's_order": {"agree": 1, "disagree": 0}, "mean_difference": -0.15, "mean_absolute_difference_as_percent_of_the_mean_size": 1.3, "mean_absolute_difference_in_changes_between_members_as_percent_of_their_mean_size": 1.3}, "HSE06 against r²SCAN+rVV10": {"on_each_member's_sign": {"agree": 1, "disagree": 0, "too_close_to_tell": 1}, "on_each_pair's_order": {"agree": 1, "disagree": 0}, "mean_difference": -5.35, "mean_absolute_difference_as_percent_of_the_mean_size": 44.6, "mean_absolute_difference_in_changes_between_members_as_percent_of_their_mean_size": 44.6}}}, {"quantity": "the polar phase's gap, in eV", "methods_and_checks": ["DFT, from structures that the learned potential PET-MAD proposed. Each semilocal functional has its own relaxations, and any other method is a single point on those of r²SCAN+rVV10. A film is a bulk cell, strained from its own composition's stress-free polar phase. The gap counts a defect's level. The nearest checks against measurements follow. The HSE06 gap, against a film of Hf0.5Zr0.5O2: 6% too high on 1 value (mark 10%). This met our marks."], "members": [{"member": "n = 0 (Hf32O64)", "r²SCAN+rVV10": 4.96, "r²SCAN": 4.97, "PBEsol": 4.35, "LDA": 4.32, "HSE06": 6.13, "G₀W₀@r²SCAN": 6.52}, {"member": "n = 2 (Hf30Si2O64)", "r²SCAN+rVV10": 4.8, "r²SCAN": 4.84, "PBEsol": 4.2, "LDA": 4.16, "HSE06": 5.96}], "agreement": {"margin": 0.03, "all methods": {"on_each_member's_sign": {"agree": 2, "disagree": 0}, "on_each_pair's_order": {"agree": 1, "disagree": 0}}, "r²SCAN against r²SCAN+rVV10": {"on_each_member's_sign": {"agree": 2, "disagree": 0}, "on_each_pair's_order": {"agree": 1, "disagree": 0}, "mean_difference": 0.025, "mean_absolute_difference_as_percent_of_the_mean_size": 0.5, "mean_absolute_difference_in_changes_between_members_as_percent_of_their_mean_size": 18.8}, "PBEsol against r²SCAN+rVV10": {"on_each_member's_sign": {"agree": 2, "disagree": 0}, "on_each_pair's_order": {"agree": 1, "disagree": 0}, "mean_difference": -0.605, "mean_absolute_difference_as_percent_of_the_mean_size": 12.4, "mean_absolute_difference_in_changes_between_members_as_percent_of_their_mean_size": 6.3}, "LDA against r²SCAN+rVV10": {"on_each_member's_sign": {"agree": 2, "disagree": 0}, "on_each_pair's_order": {"agree": 1, "disagree": 0}, "mean_difference": -0.64, "mean_absolute_difference_as_percent_of_the_mean_size": 13.1, "mean_absolute_difference_in_changes_between_members_as_percent_of_their_mean_size": 0.0}, "HSE06 against r²SCAN+rVV10": {"on_each_member's_sign": {"agree": 2, "disagree": 0}, "on_each_pair's_order": {"agree": 1, "disagree": 0}, "mean_difference": 1.17, "mean_absolute_difference_as_percent_of_the_mean_size": 23.9, "mean_absolute_difference_in_changes_between_members_as_percent_of_their_mean_size": 6.2}}}, {"quantity": "the barrier to uniform reversal by the tetragonal structure, in meV per formula unit", "methods_and_checks": ["DFT, from structures that the learned potential PET-MAD proposed. Each semilocal functional has its own relaxations, and any other method is a single point on those of r²SCAN+rVV10. A film is a bulk cell, strained from its own composition's stress-free polar phase. A barrier is its top over the starting state, so it leaves out the larger climb from any lower structure on the way. Barriers have no measured values. The nearest checks against measurements follow, for r²SCAN+rVV10. The steepest slope of a uniform reversal's energy against its polarisation, on the route where it's least, against the coercive fields along c of (111) HfO2 films with Ce, Y or Zr: 7.7 times as large on 5 values (mark 50%). This missed our marks. Films switch by nuclei and moving walls."], "members": [{"member": "n = 0 (Hf32O64)", "r²SCAN+rVV10": 90.6, "r²SCAN": 90.0, "PBEsol": 83.0, "LDA": 80.6, "HSE06": 81.9, "RPA@r²SCAN": 85.4}, {"member": "n = 2 (Hf30Si2O64)", "r²SCAN+rVV10": 60.9, "r²SCAN": 56.6, "PBEsol": 57.7, "LDA": 59.8, "HSE06": 56.0}], "agreement": {"margin": 2.0, "all methods": {"on_each_member's_sign": {"agree": 2, "disagree": 0}, "on_each_pair's_order": {"agree": 1, "disagree": 0}}, "r²SCAN against r²SCAN+rVV10": {"on_each_member's_sign": {"agree": 2, "disagree": 0}, "on_each_pair's_order": {"agree": 1, "disagree": 0}, "mean_difference": -2.45, "mean_absolute_difference_as_percent_of_the_mean_size": 3.2, "mean_absolute_difference_in_changes_between_members_as_percent_of_their_mean_size": 12.5}, "PBEsol against r²SCAN+rVV10": {"on_each_member's_sign": {"agree": 2, "disagree": 0}, "on_each_pair's_order": {"agree": 1, "disagree": 0}, "mean_difference": -5.4, "mean_absolute_difference_as_percent_of_the_mean_size": 7.1, "mean_absolute_difference_in_changes_between_members_as_percent_of_their_mean_size": 14.8}, "LDA against r²SCAN+rVV10": {"on_each_member's_sign": {"agree": 2, "disagree": 0}, "on_each_pair's_order": {"agree": 1, "disagree": 0}, "mean_difference": -5.55, "mean_absolute_difference_as_percent_of_the_mean_size": 7.3, "mean_absolute_difference_in_changes_between_members_as_percent_of_their_mean_size": 30.0}, "HSE06 against r²SCAN+rVV10": {"on_each_member's_sign": {"agree": 2, "disagree": 0}, "on_each_pair's_order": {"agree": 1, "disagree": 0}, "mean_difference": -6.8, "mean_absolute_difference_as_percent_of_the_mean_size": 9.0, "mean_absolute_difference_in_changes_between_members_as_percent_of_their_mean_size": 12.8}}}, {"quantity": "the barrier to uniform reversal across the cation planes, in meV per formula unit", "methods_and_checks": ["DFT, from structures that the learned potential PET-MAD proposed. Each semilocal functional has its own relaxations, and any other method is a single point on those of r²SCAN+rVV10. A film is a bulk cell, strained from its own composition's stress-free polar phase. A barrier is its top over the starting state, so it leaves out the larger climb from any lower structure on the way. Barriers have no measured values. The nearest checks against measurements follow, for r²SCAN+rVV10. The steepest slope of a uniform reversal's energy against its polarisation, on the route where it's least, against the coercive fields along c of (111) HfO2 films with Ce, Y or Zr: 7.7 times as large on 5 values (mark 50%). This missed our marks. Films switch by nuclei and moving walls."], "members": [{"member": "n = 0 (Hf32O64)", "note": "Its own record lists a doubt. In LDA the band across the cation planes settled on another way than in r²SCAN+rVV10, so its top (142.1 meV per formula unit) isn't counted as this route's barrier.", "r²SCAN+rVV10": 164.6, "r²SCAN": 173.9, "PBEsol": 168.0, "HSE06": 188.9, "RPA@r²SCAN": 181.8}, {"member": "n = 2 (Hf30Si2O64)", "r²SCAN+rVV10": 155.2, "r²SCAN": 171.1, "PBEsol": 153.9, "LDA": 146.9, "HSE06": 179.8}], "agreement": {"margin": 2.0, "all methods": {"on_each_member's_sign": {"agree": 2, "disagree": 0}, "on_each_pair's_order": {"agree": 1, "disagree": 0}}, "r²SCAN against r²SCAN+rVV10": {"on_each_member's_sign": {"agree": 2, "disagree": 0}, "on_each_pair's_order": {"agree": 1, "disagree": 0}, "mean_difference": 12.6, "mean_absolute_difference_as_percent_of_the_mean_size": 7.9, "mean_absolute_difference_in_changes_between_members_as_percent_of_their_mean_size": 70.2}, "PBEsol against r²SCAN+rVV10": {"on_each_member's_sign": {"agree": 2, "disagree": 0}, "on_each_pair's_order": {"agree": 1, "disagree": 0}, "mean_difference": 1.05, "mean_absolute_difference_as_percent_of_the_mean_size": 1.5, "mean_absolute_difference_in_changes_between_members_as_percent_of_their_mean_size": 50.0}, "HSE06 against r²SCAN+rVV10": {"on_each_member's_sign": {"agree": 2, "disagree": 0}, "on_each_pair's_order": {"agree": 1, "disagree": 0}, "mean_difference": 24.5, "mean_absolute_difference_as_percent_of_the_mean_size": 15.3, "mean_absolute_difference_in_changes_between_members_as_percent_of_their_mean_size": 3.2}}}, {"quantity": "the barrier on the lowest free path found, in meV per formula unit", "methods_and_checks": ["DFT, from structures that the learned potential PET-MAD proposed. Each semilocal functional has its own relaxations, and any other method is a single point on those of r²SCAN+rVV10. A film is a bulk cell, strained from its own composition's stress-free polar phase. A barrier is its top over the starting state, so it leaves out the larger climb from any lower structure on the way. On a free path the rows of atoms needn't reverse in step, so its barrier depends on the cell's size. The main method is r²SCAN+rVV10. The other methods have only the saddle that is highest in the main one. Barriers have no measured values. The nearest checks against measurements follow, for r²SCAN+rVV10. The steepest slope of a uniform reversal's energy against its polarisation, on the route where it's least, against the coercive fields along c of (111) HfO2 films with Ce, Y or Zr: 7.7 times as large on 5 values (mark 50%). This missed our marks. Films switch by nuclei and moving walls."], "members": [{"member": "n = 0 (Hf32O64)", "r²SCAN+rVV10": 33.2, "r²SCAN": 34.0, "PBEsol": 32.2, "LDA": 34.0, "HSE06": 36.1}, {"member": "n = 2 (Hf30Si2O64)", "note": "Its own record lists a doubt. On the free path HSE06 has only a point at the r²SCAN+rVV10 top, and is much lower there. Its own top may lie elsewhere on that path and be higher. The free path's top lies at 0.20 eV a cell in PET-MAD and 0.51 in r²SCAN+rVV10, where an atom has moved 0.14 Å from the path. So the search is a poor guide here, and it wasn't tested that this saddle still joins the two states.", "r²SCAN+rVV10": 15.8, "r²SCAN": 14.8, "PBEsol": 16.3, "LDA": 14.5, "HSE06": 10.8}], "agreement": {"margin": 2.0, "all methods": {"on_each_member's_sign": {"agree": 2, "disagree": 0}, "on_each_pair's_order": {"agree": 1, "disagree": 0}}, "r²SCAN against r²SCAN+rVV10": {"on_each_member's_sign": {"agree": 2, "disagree": 0}, "on_each_pair's_order": {"agree": 1, "disagree": 0}, "mean_difference": -0.1, "mean_absolute_difference_as_percent_of_the_mean_size": 3.7, "mean_absolute_difference_in_changes_between_members_as_percent_of_their_mean_size": 10.3}, "PBEsol against r²SCAN+rVV10": {"on_each_member's_sign": {"agree": 2, "disagree": 0}, "on_each_pair's_order": {"agree": 1, "disagree": 0}, "mean_difference": -0.25, "mean_absolute_difference_as_percent_of_the_mean_size": 3.1, "mean_absolute_difference_in_changes_between_members_as_percent_of_their_mean_size": 8.6}, "LDA against r²SCAN+rVV10": {"on_each_member's_sign": {"agree": 2, "disagree": 0}, "on_each_pair's_order": {"agree": 1, "disagree": 0}, "mean_difference": -0.25, "mean_absolute_difference_as_percent_of_the_mean_size": 4.3, "mean_absolute_difference_in_changes_between_members_as_percent_of_their_mean_size": 12.1}, "HSE06 against r²SCAN+rVV10": {"on_each_member's_sign": {"agree": 2, "disagree": 0}, "on_each_pair's_order": {"agree": 1, "disagree": 0}, "mean_difference": -1.05, "mean_absolute_difference_as_percent_of_the_mean_size": 16.1, "mean_absolute_difference_in_changes_between_members_as_percent_of_their_mean_size": 45.4}}}, {"quantity": "the polarisation that reverses by the tetragonal structure, in μC/cm²", "methods_and_checks": ["DFT, from structures that the learned potential PET-MAD proposed. Each semilocal functional has its own relaxations, and any other method is a single point on those of r²SCAN+rVV10. A film is a bulk cell, strained from its own composition's stress-free polar phase. The nearest checks against measurements follow, for r²SCAN+rVV10. The polarisation by the tetragonal route, against spontaneous ones inferred from Y-doped HfO2 films: 12% off on 3 values (mark 20%). This met our marks. That polarisation, against √3 times the remanent one of (111) HfO2 films with Ce, Y or Zr: 2.1 times as large on 5 values (mark 20%); the changes are 46% off; 2 of 2 go the right way. This missed our marks. A remanent value counts only the part of a film that is polar and switches."], "members": [{"member": "n = 0 (Hf32O64)", "r²SCAN+rVV10": 60.4, "r²SCAN": 58.7, "PBEsol": 60.4, "LDA": 62.2}, {"member": "n = 2 (Hf30Si2O64)", "r²SCAN+rVV10": 52.2, "r²SCAN": 50.0, "PBEsol": 52.7, "LDA": 55.1}], "agreement": {"margin": 0.3, "all methods": {"on_each_member's_sign": {"agree": 2, "disagree": 0}, "on_each_pair's_order": {"agree": 1, "disagree": 0}}, "r²SCAN against r²SCAN+rVV10": {"on_each_member's_sign": {"agree": 2, "disagree": 0}, "on_each_pair's_order": {"agree": 1, "disagree": 0}, "mean_difference": -1.95, "mean_absolute_difference_as_percent_of_the_mean_size": 3.5, "mean_absolute_difference_in_changes_between_members_as_percent_of_their_mean_size": 6.1}, "PBEsol against r²SCAN+rVV10": {"on_each_member's_sign": {"agree": 2, "disagree": 0}, "on_each_pair's_order": {"agree": 1, "disagree": 0}, "mean_difference": 0.25, "mean_absolute_difference_as_percent_of_the_mean_size": 0.4, "mean_absolute_difference_in_changes_between_members_as_percent_of_their_mean_size": 6.1}, "LDA against r²SCAN+rVV10": {"on_each_member's_sign": {"agree": 2, "disagree": 0}, "on_each_pair's_order": {"agree": 1, "disagree": 0}, "mean_difference": 2.35, "mean_absolute_difference_as_percent_of_the_mean_size": 4.2, "mean_absolute_difference_in_changes_between_members_as_percent_of_their_mean_size": 13.4}}}, {"quantity": "the polarisation that reverses across the cation planes, in μC/cm²", "methods_and_checks": ["DFT, from structures that the learned potential PET-MAD proposed. Each semilocal functional has its own relaxations, and any other method is a single point on those of r²SCAN+rVV10. A film is a bulk cell, strained from its own composition's stress-free polar phase. The nearest checks against measurements follow, for r²SCAN+rVV10. The polarisation by the tetragonal route, against spontaneous ones inferred from Y-doped HfO2 films: 12% off on 3 values (mark 20%). This met our marks. That polarisation, against √3 times the remanent one of (111) HfO2 films with Ce, Y or Zr: 2.1 times as large on 5 values (mark 20%); the changes are 46% off; 2 of 2 go the right way. This missed our marks. A remanent value counts only the part of a film that is polar and switches."], "members": [{"member": "n = 0 (Hf32O64)", "r²SCAN+rVV10": 66.7, "r²SCAN": 67.8, "PBEsol": 66.7, "LDA": 67.1}, {"member": "n = 2 (Hf30Si2O64)", "r²SCAN+rVV10": 76.8, "r²SCAN": 78.6, "PBEsol": 76.2, "LDA": 75.7}], "agreement": {"margin": 0.3, "all methods": {"on_each_member's_sign": {"agree": 2, "disagree": 0}, "on_each_pair's_order": {"agree": 1, "disagree": 0}}, "r²SCAN against r²SCAN+rVV10": {"on_each_member's_sign": {"agree": 2, "disagree": 0}, "on_each_pair's_order": {"agree": 1, "disagree": 0}, "mean_difference": 1.45, "mean_absolute_difference_as_percent_of_the_mean_size": 2.0, "mean_absolute_difference_in_changes_between_members_as_percent_of_their_mean_size": 6.9}, "PBEsol against r²SCAN+rVV10": {"on_each_member's_sign": {"agree": 2, "disagree": 0}, "on_each_pair's_order": {"agree": 1, "disagree": 0}, "mean_difference": -0.3, "mean_absolute_difference_as_percent_of_the_mean_size": 0.4, "mean_absolute_difference_in_changes_between_members_as_percent_of_their_mean_size": 5.9}, "LDA against r²SCAN+rVV10": {"on_each_member's_sign": {"agree": 2, "disagree": 0}, "on_each_pair's_order": {"agree": 1, "disagree": 0}, "mean_difference": -0.35, "mean_absolute_difference_as_percent_of_the_mean_size": 1.0, "mean_absolute_difference_in_changes_between_members_as_percent_of_their_mean_size": 14.9}}}]}